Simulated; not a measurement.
{"formula": "LiFeAs", "space_group": "P4/nmm", "property": "plasma frequency and Fermi velocity", "method": {"name": "r²SCAN", "program": "The DFT code and BoltzTraP2 26.3.1", "known_error": "In our tests on 28 metals, its plasma frequencies missed the measured ones by 13% in the median and were mostly too high, most of all in the magnets Fe and FeSn, at 1.7 and 2.6 times the measured."}, "notes": ["BoltzTraP2 interpolated the bands from 503 irreducible k-points. The sums over the Fermi surface are at 300 K, without spin–orbit coupling, averaged over magnetic domains. The plasma frequency is Drude's, unscreened. All electrons are taken to have one mean free path λ, which isn't calculated. Correlations that make electrons heavier are left out.", "These are the figures of the magnetic order that is given, and can change much with that order.", "The remaining notes are on the crystal's structure and ground state.", "In square sheets of Fe in tetrahedra, r²SCAN gives moments that are too large, and often a gap. Real crystals with such sheets are mostly metals, with smaller moments or, as in FeSe and LiFeAs, no magnetic order.", "r²SCAN can give a metal moments that are too large, or that the real one lacks, and can choose the wrong order."], "caution": "Some of these results are doubtful; see the notes after them.", "structure": {"origin_choice": 2, "cell": {"a": 3.864, "c": 6.322}, "sites": [["Li", "2c", 0.25, 0.25, 0.3425], ["Fe", "2a", 0.75, 0.25, 0], ["As", "2c", 0.25, 0.25, 0.7628]], "relaxed_in": "r²SCAN", "starting_structure": "a measured one from the Crystallography Open Database"}, "values": {"plasma_frequency_eV": 0.78, "rms_fermi_velocity_1e5_m_per_s": 2.14, "resistivity_times_mean_free_path_1e-16_ohm_m2": 183, "lowest_plasma_frequency_eV": 0.59, "highest_plasma_frequency_eV": 0.86, "resistivity_times_mean_free_path_along_best_axis_1e-16_ohm_m2": 145, "resistivity_times_mean_free_path_along_worst_axis_1e-16_ohm_m2": 373}, "measured": ["Measured: plasma energy 1.02 eV (single crystal, in the basal plane, reflectivity)."], "ground_state": {"method": "r²SCAN", "program": "dft", "energy_above_hull_meV_per_atom": 0, "magnetic_order": "antiferromagnetic"}, "notes_on_the_results": {"notes": ["The plasma frequency is 0.86 eV in the ab plane and 0.59 along c, with a root mean square of 0.78. On their own k-mesh, these sums have 0.079 states per eV and atom at the Fermi level.", "The resistivity times λ is 145 × 10⁻¹⁶ Ω m² in the ab plane and 373 along c, with a harmonic mean of 183.", "In this method it has few carriers, whose number rests on a slight overlap of the bands, so these figures are only rough.", "The remaining notes are on the crystal's structure and ground state.", "Its volume ends 5% larger than in the measured structure from which it began, which is beyond the usual error.", "Learned potentials relaxed some other structures of this formula and put them higher, and DFT didn't calculate them, so one may still be lower.", "In its magnetic order, a distortion strains the crystal by up to 2.1%, which is averaged out in the structure that is given."]}, "run_times": {"this_property": ["r²SCAN single point with band energies, 5 runs (12 atoms, 512 k-points, spin-polarised): from 16 s (bands at 77 k-points) to 44 s (bands at 503 k-points) on 16 vCPUs (AMD EPYC), summing to 2.3 min.", "BoltzTraP2, band interpolation and Boltzmann transport, 3 runs (12 atoms, 8 bands): from 2 s (77 irreducible k-points) to 4 s (503 irreducible k-points) on 4 vCPUs (AMD EPYC), summing to 9 s.", "Together these used 37 vCPU-minutes."]}}